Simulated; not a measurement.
{"formula": "BaIrO3", "space_group": "C2/m", "property": "Mössbauer parameters", "of": {"nucleus": "193Ir"}, "method": {"name": "r²SCAN", "program": "dft", "known_error": "These runs use the DFT code's usual PAW data, as the ground state did."}, "notes": ["The hyperfine field rests on the calculated magnetic order, leaves out its orbital and dipolar parts, which can be as large, and isn't given as a value. It has hardly been tested at this nucleus, and may be several times off.", "Spin–orbit coupling is left out, which can move the gradients at and beside Ir. In our tests it moved some heavy elements' by next to nothing, and Bi's in Bi₂Se₃ by over half.", "The gradients are those of the magnetic state, whose order, uneven filling of the orbitals or slight distortion can give a site a gradient or an asymmetry that the structure's symmetry forbids.", "The gradient at Ir depends on how its open d shell is filled, which spin–orbit coupling, left out here, can change. In our tests on four salts of Fe with nearly degenerate d orbitals, the splittings were mostly 1.6 to 3 times too large.", "The remaining notes are on the crystal's structure and ground state.", "A real form can lie above another if it is made at high pressure or temperature. DFT can also misrank two forms, as r²SCAN puts rutile above anatase, and hcp Co above bcc.", "Without a U, r²SCAN can turn an insulating oxide or halide with moments into a metal.", "r²SCAN can give a metal moments that are too large, or that the real one lacks, and can choose the wrong order."], "caution": "The crystal's structure or ground state is in some doubt; see the notes after the results.", "structure": {"cell": {"a": 10.096, "b": 5.751, "c": 14.897, "beta": 103.36}, "sites": [["Ba", "4i", 0.1342, 0, 0.4265], ["Ba", "4i", 0.2709, 0, 0.7482], ["Ba", "4i", 0.3523, 0, 0.0763], ["Ir", "2a", 0, 0, 0], ["Ir", "2d", 0, 0.5, 0.5], ["Ir", "4i", 0.0361, 0, 0.1742], ["Ir", "4i", 0.422, 0, 0.3257], ["O", "4i", 0.1428, 0, 0.9242], ["O", "4i", 0.2139, 0, 0.2705], ["O", "4i", 0.3855, 0, 0.5962], ["O", "8j", 0.0476, 0.2512, 0.762], ["O", "8j", 0.1024, 0.2313, 0.0938], ["O", "8j", 0.1141, 0.2602, 0.5836]], "relaxed_in": "r²SCAN", "starting_structure": "a measured one from the Crystallography Open Database"}, "values": {"sites": {"Ir1": {"isomer_shift_mm_per_s": -0.84, "quadrupole_splitting_mm_per_s": 5.57, "Vzz_1e21_V_per_m2": 36.1, "asymmetry": 0.01, "Vzz_axis": "at 48° to its shortest bond (to O)", "contact_hyperfine_field_T": null}, "Ir2": {"isomer_shift_mm_per_s": -0.88, "quadrupole_splitting_mm_per_s": 5.67, "Vzz_1e21_V_per_m2": 36.8, "asymmetry": 0.01, "Vzz_axis": "at 52° to its shortest bond (to O)", "contact_hyperfine_field_T": null}, "Ir3": {"isomer_shift_mm_per_s": -1.1, "quadrupole_splitting_mm_per_s": 3.42, "Vzz_1e21_V_per_m2": 22.1, "asymmetry": 0.11, "Vzz_axis": "at 43° to its shortest bond (to O)", "contact_hyperfine_field_T": null}, "Ir4": {"isomer_shift_mm_per_s": -1.22, "quadrupole_splitting_mm_per_s": 3.06, "Vzz_1e21_V_per_m2": 19.7, "asymmetry": 0.17, "Vzz_axis": "at 53° to its shortest bond (to O)", "contact_hyperfine_field_T": null}}, "mean_isomer_shift_mm_per_s": -1.06}, "ground_state": {"method": "r²SCAN", "program": "dft", "energy_above_hull_meV_per_atom": 11, "magnetic_order": "antiferromagnetic", "kind_of_order_is_decided_in_this_method": false}, "notes_on_the_results": {"notes": ["The parameters are for atoms at rest. Velocities are for the γ ray of 73 keV. The splitting has the sign of eQVzz, for the ground level's tabulated quadrupole moment Q of +751 mb (Stone, IAEA, INDC(NDS)-0833, 2021). A site's number counts its element's sites in the structure's order.", "At Ir1 the calculation gives a contact hyperfine field of zero.", "At Ir2 the calculation gives a contact hyperfine field of zero.", "At Ir3 the calculation gives a contact hyperfine field of size 19.5 T.", "At Ir4 the calculation gives a contact hyperfine field of size 14.5 T.", "By Löwdin's projections in the DFT code, Ir1's d orbitals hold 7.11 electrons, and dxy + dx²−y² − (dxz + dyz)/2 − dz² is +0.56, with z along the axis of Vzz; Ir2's d orbitals hold 7.12 electrons, and dxy + dx²−y² − (dxz + dyz)/2 − dz² is +0.57, with z along the axis of Vzz; Ir3's d orbitals hold 7.03 electrons, and dxy + dx²−y² − (dxz + dyz)/2 − dz² is +0.27, with z along the axis of Vzz. These counts move charge from anions to cations, so they compare only between sites with like neighbours, and to about 0.03 electron. A positive imbalance makes Vzz more positive, but uneven p orbitals, which aren't counted, often outweigh it.", "The isomer shift is against Ir metal, from the density at the nucleus by a straight line that is fitted to the measured shifts of 7 sites. So few sites make the known error itself unsure, and five of them are complex ions, which we calculated in salts of our own choice.", "The remaining notes are on the crystal's structure and ground state.", "The crystal lies 11 meV per atom above another structure of this formula, one from our own calculations in space group Pnma.", "The magnetic order is undecided, since the lowest states are too close to rank with confidence."]}, "run_times": {"this_property": ["r²SCAN single point with electric field gradients (30 atoms, 243 k-points, spin-polarised): 6.0 min on 16 vCPUs (Intel Xeon).", "r²SCAN single point with electric field gradients on a coarser k-mesh as a check (30 atoms, 147 k-points, spin-polarised): 1.8 min on 16 vCPUs (Intel Xeon).", "r²SCAN single point (30 atoms, 240 k-points, spin-polarised): 2.4 min on 16 vCPUs (AMD EPYC).", "Together these used 2.7 vCPU-hours."]}}